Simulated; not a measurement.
{"formula": "HgIn2Te4", "space_group": "I-42m", "property": "the elastic constants, and the bulk, shear and Young's moduli", "method": {"name": "small strains, starting from the crystal as relaxed in RPBE", "program": "our DFT code", "run_in": "RPBE", "as_run": ["Our DFT code strained the relaxed crystal, in RPBE."], "in_general": "The cell is strained slightly along each independent direction, its atoms are relaxed, and the elastic constants are read from the stresses, in the ground state's own method and magnetic order. The moduli are Hill's means for a dense polycrystal at 0 K. They say how a perfect crystal gives at first, and nothing of when it yields or breaks. Our DFT code, VASP or ABINIT gives the forces and stresses, and our own scripts fit the constants to them. Outside our DFT code they also relax the atoms, and they correct VASP's stress for its cutoff.", "caveats": ["Two orderings of Hg and In have been reported. This is the one in I-42m, and the one in I-4 is calculated apart."]}, "notes": ["Our DFT code strained the relaxed crystal, in RPBE."], "structure": {"cell": {"a": 6.438, "c": 13.34}, "sites": [["Hg", "2a", 0, 0, 0], ["In", "4d", 0, 0.5, 0.25], ["Te", "8i", 0.2721, 0.2721, 0.1181]], "relaxed_in": "RPBE", "starting_structure": "a guess, made by ordering Hg and In as in a defect stannite, in the cell of an entry of the Crystallography Open Database"}, "values": {"bulk_modulus_in_GPa": 17, "shear_modulus_in_GPa": 11, "Young's_modulus_in_GPa": 27}, "notes_on_the_results": {"notes": ["Elastic constants in GPa (atoms relaxed under strains of about 1%, x along a and y in the plane of a and b): C₁₁ = 27.3, C₁₂ = 15.7, C₁₃ = 10.7, C₃₃ = 24.6, C₄₄ = 12.7, C₆₆ = 18.8.", "A polycrystal, by Hill's mean: bulk modulus 16.9 GPa, shear modulus 10.7 GPa, Young's modulus 26.6 GPa, Poisson's ratio 0.24."]}, "run_times": {"this_calculation": ["Our DFT code, RPBE relaxation in a fixed cell for the elastic constants, 2 runs (7 atoms, 200 k-points, 5 steps): 22 to 26 s each on 16 vCPUs (AMD EPYC).", "Our DFT code, RPBE relaxation in a fixed cell for the elastic constants, 3 runs (7 atoms, 200 k-points): from 9 s (1 step) to 72 s (6 steps) on 4 vCPUs (AMD EPYC), summing to 2.4 min.", "Together these used 22 vCPU-minutes."]}}